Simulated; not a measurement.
{"formula": "Li2NiCoF6", "space_group": "R3", "property": "refractive index and optical absorption", "method": {"name": "r²SCAN+U by independent particles, moved to HSE06's gap, without excitons, local fields, phonons or spin–orbit coupling", "program": "dft", "known_error": "We have no test on magnets, and in our tests on 54 other crystals with direct gaps over 1.2 eV, it missed the refractive index measured below the gap by 3% on average."}, "notes": ["In a magnet one shift for all transitions is crude, and those within an ion's own shell, which colour many such crystals, are missing.", "The onsets share the error of HSE06's gap. In our tests on 44 magnetic insulators of 3d metals, HSE06 missed the measured gap, mostly an edge of absorption, by 0.7 eV on average, and was usually too wide.", "Coordinates of k are in the reciprocal axes of the conventional cell.", "The remaining notes are on the crystal's structure and ground state.", "In our tests on five chlorides and bromides, the gap in r²SCAN with a U was up to 1.5 eV too narrow. We have tested no fluoride, whose gap may be several eV too narrow.", "r²SCAN+U can choose the wrong magnetic order, or give one to a crystal that really has none."], "structure": {"cell": {"a": 5.066, "c": 13.758}, "sites": [["Li", "3a", 0, 0, 0], ["Li", "3a", 0, 0, 0.4979], ["Ni", "3a", 0, 0, 0.7031], ["Co", "3a", 0, 0, 0.2065], ["F", "9b", 0.0228, 0.6702, 0.7755], ["F", "9b", 0.0234, 0.3608, 0.2761]], "relaxed_in": "r²SCAN+U (U = 2.4 eV on Ni and 2.3 eV on Co)", "starting_structure": "a calculated one from the Alexandria database"}, "values": {"refractive_index_at_long_wavelengths": 1.5, "electronic_permittivity": 2.24, "refractive_index_at_589_nm": 1.51, "refractive_index_at_589_nm_by_polarisation": {"across c": 1.51, "along c": 1.5}, "birefringence_at_long_wavelengths": 0.003, "birefringence_at_589_nm": 0.003, "abbe_number": 73, "onset_of_direct_absorption_at_1_per_μm_eV": 6.28, "onset_above_band_gap_eV": 1.1, "onset_of_direct_absorption_at_10_per_μm_eV": 6.41, "direct_absorption_at_589_nm_per_μm": 0, "efficiency_of_an_ideal_solar_cell_0.5_μm_thick_by_direct_absorption_percent": 0.0}, "ground_state": {"method": "r²SCAN+U", "program": "dft", "energy_above_hull_meV_per_atom": 14, "magnetic_order": "ferrimagnetic"}, "notes_on_the_results": {"notes": ["Every transition is moved up by 1.18 eV, which makes the least direct gap 5.20 eV, as in HSE06. The band gap in HSE06 is 5.18 eV, and without phonons nothing is absorbed between the two.", "The transition across r²SCAN+U's least direct gap, at a point near k = (0, 0, 0.46), is forbidden or nearly so: its Kane energy 2|p|²/m is under 0.01 eV. No transition at that point up to 3.0 eV higher has a mean Kane energy of 1 eV.", "Direct absorption that is under 1 per μm, but can still matter in a thick piece, begins at the least direct gap of 5.20 eV.", "The polarisations' onsets lie close together: their spread, from where one reaches 1 per μm to where all do, is 0.03 eV.", "Up to 12 eV, the mean ε₂, smoothed by 0.1 eV, has 7 peaks, of which the lowest in energy and the most prominent are 0.53 at 6.5 eV, 0.52 at 7.2 eV, 1.6 at 9.4 eV and 1.2 at 10.2 eV."]}, "run_times": {"this_property": ["HSE06 single point with band energies (10 atoms, 4×4×4 k-mesh, bands at 2 k-points, spin-polarised): 33 s on 16 vCPUs (Intel Xeon).", "r²SCAN+U single point with independent-particle optics (10 atoms, 432 k-points, 78 bands, k·p interpolation between the k-points, spin-polarised): 35 s on 16 vCPUs (Intel Xeon).", "r²SCAN+U single point with independent-particle optics (10 atoms, 432 k-points, 1 k-point for the optics, 27 empty bands, spin-polarised): 41 s on 16 vCPUs (Intel Xeon).", "Together these used 29 vCPU-minutes."]}}